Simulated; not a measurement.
{"formula": "LiBaCeCl6", "space_group": "P-31c", "property": "magnetic ground state among collinear orders", "method": {"name": "r²SCAN+U (U = 1 eV on Ce)", "program": "dft", "known_error": "On oxides and halides of Ce and uranium we have tested it on only two measured magnets, which are too few to give its error."}, "notes": ["The moments are spins alone, and a site's is that within a sphere whose radius is about 0.4 of its atom's shortest bond.", "This is the lowest state found from seven collinear starts.", "The electrons with a U may settle in several states, and this is the lowest that a search found in this cell. The moment on Ce is the spin alone, without the orbital moment, which opposes the spin and is usually larger.", "In our tests on UO₂, CeO₂ and CeF₃, the gap in r²SCAN+U was about 1 to 3 eV too narrow (against the measured gaps in Chen and Kaltsoyannis, J. Phys. Chem. C 126, 11426, 2022; Lukens et al., Chemical Science, 2023; and Itoh et al., Journal of Luminescence, 2009)."], "caution": "Some of these results are doubtful; see the notes after them.", "structure": {"cell": {"a": 6.917, "c": 13.363}, "sites": [["Li", "2c", "1/3", "2/3", 0.25], ["Ba", "2b", 0, 0, 0], ["Ce", "2d", "2/3", "1/3", 0.25], ["Cl", "12i", 0.0173, 0.3694, 0.1361]], "relaxed_in": "r²SCAN+U (U = 1 eV on Ce)", "starting_structure": "a calculated one from the Alexandria database"}, "values": {"magnetic_order": "ferromagnetic", "kind_of_order_is_decided_in_this_method": false, "net_moment_μB_per_formula_unit": 1.0, "magnetisation_T": 0.042, "site_moments_μB": {"Ce": 0.99}}, "ground_state": {"method": "r²SCAN+U", "program": "dft", "energy_above_hull_meV_per_atom": 63}, "notes_on_the_results": {"notes": ["The lowest orders that were compared lie within 1 meV per magnetic atom of each other, so in this method the crystal would order only below about 10 K, if at all, unless other pairs of spins couple more strongly.", "The magnetic order is undecided, since the lowest states are too close to rank with confidence. One of them has opposed spins and no net moment, and the values are for another."]}}